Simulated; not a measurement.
{"formula": "Hf6Co16Ge7", "space_group": "Fm-3m", "property": "magnetic moments under pressure", "method": {"name": "r²SCAN, from cells of slightly less and more volume with the shape and atoms relaxed, at 0 K", "program": "dft", "known_error": "In our tests of r²SCAN on three strongly magnetic metals, the net moment's fall with pressure was within 12% of the measured one in two of them, but three times too small in YFe₂, and in 29 crystals whose d ln m/d ln V was 1 or more, another meta-GGA found no magnetic order in half, and typically differed by a factor of two in the rest."}, "notes": ["The values leave out spin–orbit coupling.", "The remaining notes are on the crystal's structure and ground state.", "r²SCAN puts the magnetic metals Cr, Fe and Co too low in energy beside many of their compounds, so one that has been made can seem unstable, most of all where that element is among its competing phases.", "r²SCAN can give a metal moments that are too large, or that the real one lacks, and can choose the wrong order."], "structure": {"cell": {"a": 11.497}, "sites": [["Hf", "24e", 0.2932, 0, 0], ["Co", "32f", 0.1202, 0.1202, 0.1202], ["Co", "32f", 0.3267, 0.3267, 0.3267], ["Ge", "4a", 0, 0, 0], ["Ge", "24d", 0, 0.25, 0.25]], "relaxed_in": "r²SCAN", "starting_structure": "a calculated one from the Materials Project"}, "values": {"log_moment_slope_with_log_volume": 2.3, "hydrostatic_bulk_modulus_GPa": 186}, "ground_state": {"method": "r²SCAN", "program": "dft", "energy_above_hull_meV_per_atom": 23, "magnetic_order": "antiferromagnetic"}, "notes_on_the_results": {"notes": ["With 2% less and more volume (steps of 0.02 in ln V), and the shape and atoms relaxed, in the same magnetic order, the pressure changes by +3.91 and −3.54 GPa, which is a bulk modulus of 186 GPa.", "The integral of the spin density's size, which is 0.71 μB per atom, changes by −4.64% when squeezed and by +4.57% when stretched, so d ln m/d ln V is 2.30."]}, "run_times": {"this_property": ["r²SCAN relaxation in a fixed cell, 3 runs (29 atoms, 6×6×6 k-mesh, spin-polarised): from 55 s (2 steps) to 1.8 min (4 steps) on 16 vCPUs (AMD EPYC), summing to 4.2 min."]}}